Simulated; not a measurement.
{"formula": "C39H31NO4S", "space_group": "P1", "property": "electric field gradients and quadrupole couplings", "method": {"name": "r²SCAN+rVV10", "program": "dft", "known_error": "In our tests on 74 crystals, 83 quadrupole couplings of various elements lay typically 10% from the measured ones, and within 25% four times in five, though small ones can be far off."}, "notes": ["The gradients are for atoms at rest. Vzz is the tensor's principal value of largest size. A coupling is the size of eQVzz/h, for the isotope's tabulated quadrupole moment Q (Stone, IAEA, INDC(NDS)-0833, 2021). A site's number counts its element's sites in the structure's order.", "Our tests had no ²H, and no ¹⁴N in a molecule. Where water or a CH₃, NH₃ or NH₄ group turns, a measured coupling is an average, and can be far smaller.", "The remaining notes are on the crystal's structure and ground state.", "In a crystal of molecules, the gap in r²SCAN+rVV10 was typically 35 to 45% narrower than by G₀W₀ in our tests."], "caution": "Some of these results are doubtful; see the notes after them.", "structure": {"cell": {"a": 9.402, "b": 10.062, "c": 10.055, "alpha": 114.54, "beta": 115.58, "gamma": 94.39}, "sites": [["C", "1a", 0, 0, 0], ["C", "1a", 0.0071, 0.9284, 0.5964], ["C", "1a", 0.0258, 0.2177, 0.868], ["C", "1a", 0.0703, 0.5383, 0.4479], ["C", "1a", 0.0547, 0.3381, 0.8434], ["C", "1a", 0.0944, 0.6913, 0.5531], ["C", "1a", 0.1646, 0.1447, 0.8811], ["C", "1a", 0.2022, 0.3497, 0.8292], ["C", "1a", 0.2092, 0.929, 0.338], ["C", "1a", 0.2693, 0.8121, 0.3557], ["C", "1a", 0.2667, 0.2323, 0.844], ["C", "1a", 0.2682, 0.1657, 0.0613], ["C", "1a", 0.2749, 0.4504, 0.7985], ["C", "1a", 0.3159, 0.0559, 0.3684], ["C", "1a", 0.3706, 0.9312, 0.0215], ["C", "1a", 0.3989, 0.209, 0.8208], ["C", "1a", 0.4033, 0.0893, 0.0827], ["C", "1a", 0.4092, 0.4284, 0.7766], ["C", "1a", 0.4348, 0.8208, 0.4055], ["C", "1a", 0.4695, 0.3086, 0.7858], ["C", "1a", 0.4825, 0.0693, 0.4234], ["C", "1a", 0.4968, 0.6906, 0.4161], ["C", "1a", 0.5, 0.8682, 0.0534], ["C", "1a", 0.541, 0.9521, 0.4423], ["C", "1a", 0.568, 0.1823, 0.1775], ["C", "1a", 0.6636, 0.9624, 0.1485], ["C", "1a", 0.6977, 0.1199, 0.211], ["C", "1a", 0.7501, 0.6219, 0.7662], ["C", "1a", 0.793, 0.5411, 0.6461], ["C", "1a", 0.8116, 0.525, 0.23], ["C", "1a", 0.8074, 0.61, 0.9122], ["C", "1a", 0.8378, 0.6791, 0.3327], ["C", "1a", 0.861, 0.0492, 0.9077], ["C", "1a", 0.8792, 0.1531, 0.8603], ["C", "1a", 0.8933, 0.4496, 0.6724], ["C", "1a", 0.9292, 0.4553, 0.2865], ["C", "1a", 0.9059, 0.5169, 0.9378], ["C", "1a", 0.95, 0.4358, 0.8184], ["C", "1a", 0.9793, 0.7624, 0.4947], ["H", "1a", 0.0137, 0.9001, 0.9114], ["H", "1a", 0.0819, 0.9237, 0.3043], ["H", "1a", 0.1607, 0.4828, 0.4899], ["H", "1a", 0.2048, 0.7577, 0.6782], ["H", "1a", 0.1867, 0.7129, 0.3315], ["H", "1a", 0.2249, 0.5413, 0.7874], ["H", "1a", 0.2441, 0.8569, 0.9525], ["H", "1a", 0.3291, 0.2896, 0.1441], ["H", "1a", 0.4293, 0.6266, 0.4472], ["H", "1a", 0.4459, 0.1153, 0.8269], ["H", "1a", 0.4652, 0.502, 0.7471], ["H", "1a", 0.4813, 0.6085, 0.2936], ["H", "1a", 0.4728, 0.7457, 0.0079], ["H", "1a", 0.5649, 0.17, 0.45], ["H", "1a", 0.5716, 0.2924, 0.7641], ["H", "1a", 0.5948, 0.3057, 0.2288], ["H", "1a", 0.629, 0.7326, 0.5103], ["H", "1a", 0.6707, 0.9627, 0.4839], ["H", "1a", 0.6716, 0.6933, 0.7456], ["H", "1a", 0.7013, 0.4596, 0.1046], ["H", "1a", 0.7479, 0.5484, 0.5311], ["H", "1a", 0.7658, 0.9155, 0.1798], ["H", "1a", 0.7498, 0.7366, 0.2901], ["H", "1a", 0.7403, 0.0014, 0.8858], ["H", "1a", 0.7732, 0.1893, 0.8053], ["H", "1a", 0.7738, 0.6719, 0.0061], ["H", "1a", 0.8254, 0.1926, 0.2876], ["H", "1a", 0.9122, 0.3365, 0.2041], ["H", "1a", 0.9258, 0.3857, 0.5784], ["H", "1a", 0.951, 0.5077, 0.0515], ["H", "1a", 0.9695, 0.9631, 0.0748], ["O", "1a", 0.0952, 0.1961, 0.3477], ["O", "1a", 0.107, 0.9808, 0.7643], ["O", "1a", 0.3685, 0.3318, 0.4076], ["O", "1a", 0.9489, 0.0069, 0.5367], ["N", "1a", 0.1585, 0.1251, 0.1171], ["S", "1a", 0.2345, 0.1931, 0.3222]], "relaxed_in": "r²SCAN+rVV10", "starting_structure": "a measured one from the Crystallography Open Database"}, "values": {"sites": {"C1": {"Vzz_1e21_V_per_m2": 3.3, "asymmetry": 0.28}, "C2": {"Vzz_1e21_V_per_m2": -3.56, "asymmetry": 0.74}, "C3": {"Vzz_1e21_V_per_m2": -1.82, "asymmetry": 0.87}, "C4": {"Vzz_1e21_V_per_m2": 3.27, "asymmetry": 0.03}, "C5": {"Vzz_1e21_V_per_m2": 2.57, "asymmetry": 0.37}, "C6": {"Vzz_1e21_V_per_m2": 3.22, "asymmetry": 0.16}, "C7": {"Vzz_1e21_V_per_m2": 3.95, "asymmetry": 0.06}, "C8": {"Vzz_1e21_V_per_m2": 2.81, "asymmetry": 0.36}, "C9": {"Vzz_1e21_V_per_m2": 2.96, "asymmetry": 0.2}, "C10": {"Vzz_1e21_V_per_m2": 2.73, "asymmetry": 0.11}, "C11": {"Vzz_1e21_V_per_m2": 2.13, "asymmetry": 0.84}, "C12": {"Vzz_1e21_V_per_m2": 2.86, "asymmetry": 0.59}, "C13": {"Vzz_1e21_V_per_m2": 2.65, "asymmetry": 0.17}, "C14": {"Vzz_1e21_V_per_m2": -2.09, "asymmetry": 0.25}, "C15": {"Vzz_1e21_V_per_m2": 2.73, "asymmetry": 0.16}, "C16": {"Vzz_1e21_V_per_m2": 2.81, "asymmetry": 0.07}, "C17": {"Vzz_1e21_V_per_m2": 2.32, "asymmetry": 0.62}, "C18": {"Vzz_1e21_V_per_m2": 3.08, "asymmetry": 0.03}, "C19": {"Vzz_1e21_V_per_m2": 3.29, "asymmetry": 0.27}, "C20": {"Vzz_1e21_V_per_m2": 2.78, "asymmetry": 0.11}, "C21": {"Vzz_1e21_V_per_m2": 3.12, "asymmetry": 0.21}, "C22": {"Vzz_1e21_V_per_m2": 0.6, "asymmetry": 0.74}, "C23": {"Vzz_1e21_V_per_m2": 2.93, "asymmetry": 0.15}, "C24": {"Vzz_1e21_V_per_m2": 2.86, "asymmetry": 0.02}, "C25": {"Vzz_1e21_V_per_m2": 2.84, "asymmetry": 0.24}, "C26": {"Vzz_1e21_V_per_m2": 3.01, "asymmetry": 0.19}, "C27": {"Vzz_1e21_V_per_m2": 3.26, "asymmetry": 0.04}, "C28": {"Vzz_1e21_V_per_m2": 2.84, "asymmetry": 0.19}, "C29": {"Vzz_1e21_V_per_m2": 3.03, "asymmetry": 0.13}, "C30": {"Vzz_1e21_V_per_m2": 3.14, "asymmetry": 0.04}, "C31": {"Vzz_1e21_V_per_m2": 2.85, "asymmetry": 0.21}, "C32": {"Vzz_1e21_V_per_m2": 3.16, "asymmetry": 0.16}, "C33": {"Vzz_1e21_V_per_m2": 2.4, "asymmetry": 0.59}, "C34": {"Vzz_1e21_V_per_m2": 2.54, "asymmetry": 0.52}, "C35": {"Vzz_1e21_V_per_m2": 2.92, "asymmetry": 0.13}, "C36": {"Vzz_1e21_V_per_m2": 3.55, "asymmetry": 0.03}, "C37": {"Vzz_1e21_V_per_m2": 2.91, "asymmetry": 0.12}, "C38": {"Vzz_1e21_V_per_m2": 2.59, "asymmetry": 0.4}, "C39": {"Vzz_1e21_V_per_m2": 2.15, "asymmetry": 0.71}, "H1": {"Vzz_1e21_V_per_m2": 2.69, "asymmetry": 0.08, "isotope": "2H", "quadrupole_coupling_size_MHz": 0.186, "highest_NQR_line_MHz": 0.143}, "H2": {"Vzz_1e21_V_per_m2": 2.88, "asymmetry": 0.06, "isotope": "2H", "quadrupole_coupling_size_MHz": 0.199, "highest_NQR_line_MHz": 0.152}, "H3": {"Vzz_1e21_V_per_m2": 2.84, "asymmetry": 0.06, "isotope": "2H", "quadrupole_coupling_size_MHz": 0.196, "highest_NQR_line_MHz": 0.15}, "H4": {"Vzz_1e21_V_per_m2": 2.85, "asymmetry": 0.05, "isotope": "2H", "quadrupole_coupling_size_MHz": 0.197, "highest_NQR_line_MHz": 0.15}, "H5": {"Vzz_1e21_V_per_m2": 2.87, "asymmetry": 0.07, "isotope": "2H", "quadrupole_coupling_size_MHz": 0.198, "highest_NQR_line_MHz": 0.152}, "H6": {"Vzz_1e21_V_per_m2": 2.89, "asymmetry": 0.06, "isotope": "2H", "quadrupole_coupling_size_MHz": 0.199, "highest_NQR_line_MHz": 0.153}, "H7": {"Vzz_1e21_V_per_m2": 2.9, "asymmetry": 0.07, "isotope": "2H", "quadrupole_coupling_size_MHz": 0.201, "highest_NQR_line_MHz": 0.154}, "H8": {"Vzz_1e21_V_per_m2": 2.62, "asymmetry": 0.03, "isotope": "2H", "quadrupole_coupling_size_MHz": 0.181, "highest_NQR_line_MHz": 0.138}, "H9": {"Vzz_1e21_V_per_m2": 2.77, "asymmetry": 0.03, "isotope": "2H", "quadrupole_coupling_size_MHz": 0.191, "highest_NQR_line_MHz": 0.145}, "H10": {"Vzz_1e21_V_per_m2": 2.88, "asymmetry": 0.06, "isotope": "2H", "quadrupole_coupling_size_MHz": 0.199, "highest_NQR_line_MHz": 0.153}, "H11": {"Vzz_1e21_V_per_m2": 2.9, "asymmetry": 0.06, "isotope": "2H", "quadrupole_coupling_size_MHz": 0.2, "highest_NQR_line_MHz": 0.153}, "H12": {"Vzz_1e21_V_per_m2": 2.76, "asymmetry": 0.02, "isotope": "2H", "quadrupole_coupling_size_MHz": 0.191, "highest_NQR_line_MHz": 0.144}, "H13": {"Vzz_1e21_V_per_m2": 2.87, "asymmetry": 0.07, "isotope": "2H", "quadrupole_coupling_size_MHz": 0.198, "highest_NQR_line_MHz": 0.152}, "H14": {"Vzz_1e21_V_per_m2": 2.84, "asymmetry": 0.05, "isotope": "2H", "quadrupole_coupling_size_MHz": 0.196, "highest_NQR_line_MHz": 0.15}, "H15": {"Vzz_1e21_V_per_m2": 2.92, "asymmetry": 0.06, "isotope": "2H", "quadrupole_coupling_size_MHz": 0.202, "highest_NQR_line_MHz": 0.155}, "H16": {"Vzz_1e21_V_per_m2": 2.86, "asymmetry": 0.07, "isotope": "2H", "quadrupole_coupling_size_MHz": 0.198, "highest_NQR_line_MHz": 0.152}, "H17": {"Vzz_1e21_V_per_m2": 2.8, "asymmetry": 0.04, "isotope": "2H", "quadrupole_coupling_size_MHz": 0.194, "highest_NQR_line_MHz": 0.147}, "H18": {"Vzz_1e21_V_per_m2": 2.8, "asymmetry": 0.07, "isotope": "2H", "quadrupole_coupling_size_MHz": 0.193, "highest_NQR_line_MHz": 0.148}, "H19": {"Vzz_1e21_V_per_m2": 2.9, "asymmetry": 0.06, "isotope": "2H", "quadrupole_coupling_size_MHz": 0.2, "highest_NQR_line_MHz": 0.153}, "H20": {"Vzz_1e21_V_per_m2": 2.82, "asymmetry": 0.06, "isotope": "2H", "quadrupole_coupling_size_MHz": 0.195, "highest_NQR_line_MHz": 0.149}, "H21": {"Vzz_1e21_V_per_m2": 2.89, "asymmetry": 0.06, "isotope": "2H", "quadrupole_coupling_size_MHz": 0.2, "highest_NQR_line_MHz": 0.153}, "H22": {"Vzz_1e21_V_per_m2": 2.92, "asymmetry": 0.06, "isotope": "2H", "quadrupole_coupling_size_MHz": 0.202, "highest_NQR_line_MHz": 0.154}, "H23": {"Vzz_1e21_V_per_m2": 2.85, "asymmetry": 0.05, "isotope": "2H", "quadrupole_coupling_size_MHz": 0.197, "highest_NQR_line_MHz": 0.15}, "H24": {"Vzz_1e21_V_per_m2": 2.88, "asymmetry": 0.08, "isotope": "2H", "quadrupole_coupling_size_MHz": 0.199, "highest_NQR_line_MHz": 0.153}, "H25": {"Vzz_1e21_V_per_m2": 2.87, "asymmetry": 0.07, "isotope": "2H", "quadrupole_coupling_size_MHz": 0.199, "highest_NQR_line_MHz": 0.152}, "H26": {"Vzz_1e21_V_per_m2": 2.91, "asymmetry": 0.06, "isotope": "2H", "quadrupole_coupling_size_MHz": 0.201, "highest_NQR_line_MHz": 0.153}, "H27": {"Vzz_1e21_V_per_m2": 2.85, "asymmetry": 0.05, "isotope": "2H", "quadrupole_coupling_size_MHz": 0.197, "highest_NQR_line_MHz": 0.15}, "H28": {"Vzz_1e21_V_per_m2": 2.82, "asymmetry": 0.04, "isotope": "2H", "quadrupole_coupling_size_MHz": 0.195, "highest_NQR_line_MHz": 0.148}, "H29": {"Vzz_1e21_V_per_m2": 2.86, "asymmetry": 0.06, "isotope": "2H", "quadrupole_coupling_size_MHz": 0.197, "highest_NQR_line_MHz": 0.151}, "H30": {"Vzz_1e21_V_per_m2": 2.88, "asymmetry": 0.06, "isotope": "2H", "quadrupole_coupling_size_MHz": 0.199, "highest_NQR_line_MHz": 0.152}, "H31": {"Vzz_1e21_V_per_m2": 2.73, "asymmetry": 0.11, "isotope": "2H", "quadrupole_coupling_size_MHz": 0.189, "highest_NQR_line_MHz": 0.147}, "O1": {"Vzz_1e21_V_per_m2": 11.5, "asymmetry": 0.27, "isotope": "17O", "quadrupole_coupling_size_MHz": 7.13, "highest_NQR_line_MHz": 2.11}, "O2": {"Vzz_1e21_V_per_m2": 16.3, "asymmetry": 0.37, "isotope": "17O", "quadrupole_coupling_size_MHz": 10.1, "highest_NQR_line_MHz": 2.95}, "O3": {"Vzz_1e21_V_per_m2": 11.6, "asymmetry": 0.16, "isotope": "17O", "quadrupole_coupling_size_MHz": 7.2, "highest_NQR_line_MHz": 2.15}, "O4": {"Vzz_1e21_V_per_m2": -15.0, "asymmetry": 0.07, "isotope": "17O", "quadrupole_coupling_size_MHz": 9.28, "highest_NQR_line_MHz": 2.78}, "N": {"Vzz_1e21_V_per_m2": -12.7, "asymmetry": 0.08, "Vzz_axis": "at 85° to its shortest bond (to C)", "isotope": "14N", "quadrupole_coupling_size_MHz": 6.27, "highest_NQR_line_MHz": 4.83}, "S": {"Vzz_1e21_V_per_m2": 4.53, "asymmetry": 0.05, "isotope": "33S", "quadrupole_coupling_size_MHz": 7.6, "highest_NQR_line_MHz": 3.8}}}, "ground_state": {"method": "r²SCAN+rVV10", "program": "dft", "energy_above_hull_meV_per_atom": 208, "magnetic_order": "none"}, "notes_on_the_results": {"notes": ["By Löwdin's projections, N's p orbital along the axis of Vzz holds 1.76 electrons, and the two across it 1.18 each on average. These counts move charge from anions to cations, so they compare only between sites with like neighbours, and to about 0.03 electron. In our tests such counts followed large changes of a gradient, but not always those of about 10%.", "Where the asymmetry is near 1, Vzz's sign and axis say little."]}, "run_times": {"this_property": ["r²SCAN+rVV10 single point with electric field gradients (76 atoms, 4×4×4 k-mesh): 57 s on 16 vCPUs (AMD EPYC).", "r²SCAN+rVV10 single point (76 atoms, 4×4×4 k-mesh): 1.8 min on 16 vCPUs (AMD EPYC).", "Together these used 43 vCPU-minutes."]}}